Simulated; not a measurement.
{"formula": "Mg14CoMnO16", "space_group": "P4/mmm", "property": "pair of antisites", "of": {"defect": "Mg and Mn on each other's sites", "charge": 0}, "method": {"name": "r²SCAN+U (U = 2.3 eV on Co and 1.7 eV on Mn) supercell, relaxed in a fixed cell", "program": "dft", "known_error": "It wasn't checked against measurement; in our tests larger cells changed it by up to 0.52 eV, and may change it by more where the two atoms aren't neighbours or leave their sites."}, "notes": ["Two nearby atoms of unlike elements, from among Co, Mg and Mn, were exchanged in an antiferromagnetic supercell of 128 atoms that repeats every 12.0 Å, and all atoms were relaxed in the fixed cell.", "Only the neutral defect was calculated, though in a crystal with a gap a charged one may cost less.", "An element's sites are numbered in the order in which the structure lists them.", "The remaining notes are on the crystal's structure and ground state.", "In our tests on oxides, the gap in r²SCAN with a U missed measured ones by 0.5 eV on average, and was about as often too wide as too narrow.", "r²SCAN+U can choose the wrong magnetic order, or give one to a crystal that really has none."], "caution": "Some of these results are doubtful; see the notes after them.", "structure": {"cell": {"a": 8.454, "c": 4.227}, "sites": [["Mg", "2e", 0, 0.5, 0.5], ["Mg", "4k", 0.2488, 0.2488, 0.5], ["Mg", "4l", 0.2497, 0, 0], ["Mg", "4n", 0.2477, 0.5, 0], ["Co", "1b", 0, 0, 0.5], ["Mn", "1d", 0.5, 0.5, 0.5], ["O", "1a", 0, 0, 0], ["O", "1c", 0.5, 0.5, 0], ["O", "2f", 0, 0.5, 0], ["O", "4j", 0.2499, 0.2499, 0], ["O", "4m", 0.2519, 0, 0.5], ["O", "4o", 0.2428, 0.5, 0.5]], "relaxed_in": "r²SCAN+U (U = 2.3 eV on Co and 1.7 eV on Mn)", "starting_structure": "a calculated one from the Materials Project"}, "values": {"energy_to_exchange_two_nearby_atoms_eV": -0.08}, "ground_state": {"method": "r²SCAN+U", "program": "dft", "energy_above_hull_meV_per_atom": 9, "magnetic_order": "antiferromagnetic"}, "notes_on_the_results": {"notes": ["The cheapest pair is Mg4–Mn (3.00 Å), whose exchange takes −0.08 eV. Since that is below zero, the crystal is lower with some atoms exchanged than in this order.", "The mean distance to the atoms that were nearest to each site goes from 2.11 to 2.17 Å with Mn on Mg4's site (6 O) and from 2.15 to 2.10 Å with Mg on Mn's site (6 O).", "The exchanged atoms' moments: Mn +4.2 μB, against +4.1 on its own site. Each is counted in a sphere whose size follows the atom's shortest bond, so part of a change can come from that. The crystal's gap in r²SCAN+U is 2.32 eV, and the swap leaves no level deep in it, and no free electrons or holes.", "With a U, electrons can settle in several states. Those beside the swap weren't fully searched, and no start moved an electron between atoms, so a lower state may have been missed.", "A learned potential (PET-OMat) gave DFT its first guesses, and found no other low minimum by pushing the atoms around this pair, leaving aside any in which it goes back. Also relaxed: Mg3–Mn (5.18 Å), 0.02 eV higher; Mg2–Mn (3.00 Å), 0.02 eV higher; another Mg2–Mn (3.00 Å), 0.03 eV higher; Mg1–Mn (4.23 Å), 0.07 eV higher; Co–Mg2 (2.97 Å), 0.08 eV higher; Co–Mg3 (2.99 Å), 0.09 eV higher; another Co–Mg2 (2.97 Å), 0.09 eV higher; Co–Mg1 (4.23 Å), 0.09 eV higher; Co–Mg4 (5.17 Å), 0.09 eV higher; Co–Mn (5.98 Å), 0.11 eV higher.", "The remaining notes are on the crystal's structure and ground state.", "The lowest calculated mixture of competing phases rests on the fitted energy of Co, with which that metal's compounds are usually off by 0.1 eV for each of its atoms, and seldom by over 0.3. Alloys and other metal-rich compounds of Co are left out in r²SCAN+U, and one of them might lower the mixture."]}, "run_times": {"this_property": ["The learned potential PET-OMat, relaxations of a supercell with an antisite pair (128 atoms, 11 defect positions): 59 s on 16 vCPUs (AMD EPYC).", "r²SCAN+U relaxation in a fixed cell, 14 runs (128 atoms, 6 k-points, spin-polarised): from 64 s (4 steps) to 4.2 min (2 steps) on 16 vCPUs, summing to 28 min.", "r²SCAN+U single point, 25 runs (spin-polarised): from 15 s (64 atoms, 12 k-points) to 3.9 min (128 atoms, 16 k-points) on 16 vCPUs, summing to 49 min.", "Together these used 21 vCPU-hours.", "Its runs, timed or not, include those on the perfect crystal."]}}